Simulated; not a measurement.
{"formula": "La6OsCl10", "space_group": "P-1", "property": "electric field gradients and quadrupole couplings", "method": {"name": "r²SCAN+rVV10", "program": "dft", "known_error": "These runs use's own PAW data, which differ from the ground state's."}, "notes": ["The gradients are for atoms at rest. Vzz is the tensor's principal value of largest size. A coupling is the size of eQVzz/h, for the isotope's tabulated quadrupole moment Q (Stone, IAEA, INDC(NDS)-0833, 2021). A site's number counts its element's sites in the structure's order.", "Spin–orbit coupling is left out, which can move the gradients at and beside Os. In our tests it moved some heavy elements' by next to nothing, and Bi's in Bi₂Se₃ by over half.", "We haven't compared a gradient at Os with measurement, so the known error doesn't cover it."], "caution": "Some of these results are doubtful; see the notes after them.", "values": {"sites": {"La1": {"Vzz_1e21_V_per_m2": -6.91, "asymmetry": 0.83, "isotope": "139La", "quadrupole_coupling_size_MHz": 34.4, "highest_NQR_line_MHz": 6.83}, "La2": {"Vzz_1e21_V_per_m2": 12.0, "asymmetry": 0.39, "isotope": "139La", "quadrupole_coupling_size_MHz": 59.7, "highest_NQR_line_MHz": 12.6}, "La3": {"Vzz_1e21_V_per_m2": -4.69, "asymmetry": 0.91, "isotope": "139La", "quadrupole_coupling_size_MHz": 23.3, "highest_NQR_line_MHz": 4.55}, "Os": {"Vzz_1e21_V_per_m2": 88.4, "asymmetry": 0.19, "Vzz_axis": "towards a neighbouring La", "isotope": "189Os", "quadrupole_coupling_size_MHz": 1839, "highest_NQR_line_MHz": 925}, "Cl1": {"Vzz_1e21_V_per_m2": -4.29, "asymmetry": 0.55, "isotope": "35Cl", "quadrupole_coupling_size_MHz": 8.48, "highest_NQR_line_MHz": 4.45}, "Cl2": {"Vzz_1e21_V_per_m2": 1.09, "asymmetry": 0.99, "isotope": "35Cl", "quadrupole_coupling_size_MHz": 2.15, "highest_NQR_line_MHz": 1.24}, "Cl3": {"Vzz_1e21_V_per_m2": -4.45, "asymmetry": 0.6, "isotope": "35Cl", "quadrupole_coupling_size_MHz": 8.79, "highest_NQR_line_MHz": 4.65}, "Cl4": {"Vzz_1e21_V_per_m2": -2.85, "asymmetry": 0.52, "isotope": "35Cl", "quadrupole_coupling_size_MHz": 5.63, "highest_NQR_line_MHz": 2.94}, "Cl5": {"Vzz_1e21_V_per_m2": -3.59, "asymmetry": 0.47, "isotope": "35Cl", "quadrupole_coupling_size_MHz": 7.08, "highest_NQR_line_MHz": 3.67}}}, "structure": {"cell": {"a": 7.439, "b": 9.485, "c": 9.232, "alpha": 120.12, "beta": 98.58, "gamma": 107.84}, "sites": [["La", "2i", -0.0162, 0.6257, 0.8198], ["La", "2i", 0.1602, 0.0661, 0.7625], ["La", "2i", 0.372, 0.1631, 0.2365], ["Os", "1a", 0, 0, 0], ["Cl", "2i", 0.1533, 0.4099, 0.9119], ["Cl", "2i", 0.1665, 0.7086, 0.5796], ["Cl", "2i", 0.2379, 0.0197, 0.4375], ["Cl", "2i", 0.4493, 0.5247, 0.3321], ["Cl", "2i", 0.4315, 0.8276, 0.0299]], "relaxed_in": "r²SCAN+rVV10", "starting_structure": "a guess, made by putting other elements into another crystal's structure, and relaxing or resizing it with learned potentials"}, "ground_state": {"method": "r²SCAN+rVV10", "program": "dft", "energy_above_hull_meV_per_atom": 29, "magnetic_order": "none"}, "notes_on_the_results": {"notes": ["By Löwdin's projections in the DFT code, Os's d orbitals hold 6.99 electrons, and dxy + dx²−y² − (dxz + dyz)/2 − dz² is +0.02, with z along the axis of Vzz. These counts move charge from anions to cations, so they compare only between sites with like neighbours, and to about 0.03 electron. A positive imbalance makes Vzz more positive, but uneven p orbitals, which aren't counted, often outweigh it.", "Where the asymmetry is near 1, Vzz's sign and axis say little.", "The remaining notes are on the crystal's structure and ground state.", "The crystal's relaxation moved far from the starting structure.", "Started from a learned potential's guess instead, DFT relaxes the crystal into another form, with space group P-1 and 29.43 Å³ per atom, which is 14 meV per atom lower, and which the energy above the hull doesn't count.", "In r²SCAN+rVV10, a gap as narrow as this crystal's is often half the real one, or less."]}, "run_times": {"this_property": ["r²SCAN+rVV10 single point with electric field gradients (17 atoms, 80 k-points): 1.7 min on 4 vCPUs (Intel Xeon).", "r²SCAN+rVV10 single point (17 atoms, 80 k-points): 37 s on 16 vCPUs (Intel Xeon).", "Together these used 17 vCPU-minutes."]}}